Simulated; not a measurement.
{"formula": "Rb2TcCl6", "space_group": "Fm-3m", "property": "band gap", "method": {"name": "HSE06, without phonons or spin–orbit coupling", "program": "dft", "known_error": "In our one test on a magnet of a 4d or 5d metal HSE06's gap was about 2 eV wider than the measured one, and in 44 magnetic insulators of 3d metals it missed by 0.7 eV on average."}, "notes": ["Whether the gap is direct is judged in the zone of the magnetic cell, which is twice as large as the crystal's primitive cell and folds its bands.", "Excitations within a partly filled d shell can absorb light far below this gap.", "The remaining notes are on the crystal's structure and ground state.", "r²SCAN+rVV10 can choose the wrong magnetic order, or give one to a crystal that really has none."], "values": {"band_gap_eV": 3.13, "gap_type": "indirect", "least_direct_gap_eV": 3.3}, "structure": {"cell": {"a": 9.867}, "sites": [["Rb", "8c", 0.25, 0.25, 0.25], ["Tc", "4a", 0, 0, 0], ["Cl", "24e", 0.2394, 0, 0]], "relaxed_in": "r²SCAN+rVV10", "starting_structure": "a calculated one from the Materials Project"}, "ground_state": {"method": "r²SCAN+rVV10", "program": "dft", "energy_above_hull_meV_per_atom": 0, "band_gap_eV": 1.93, "magnetic_order": "antiferromagnetic"}, "run_times": {"this_property": ["HSE06 single point with band energies (18 atoms, 3×3×3 k-mesh, bands at 7 k-points, spin-polarised): 31 s on 16 vCPUs (AMD EPYC)."]}}